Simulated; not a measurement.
{"formula": "Na3CoGa3O8", "space_group": "R-3m", "property": "electric field gradients and quadrupole couplings", "method": {"name": "r²SCAN+U (U = 2.3 eV on Co)", "program": "dft", "known_error": "In our tests on 74 crystals, none a known magnet or with a U, 83 quadrupole couplings lay typically 10% from the measured ones, but small ones can be far off, and in four salts with nearly degenerate d orbitals Fe's Mössbauer splittings were mostly 1.6 to 3 times too large."}, "notes": ["The gradients are for atoms at rest. Vzz is the tensor's principal value of largest size. A coupling is the size of eQVzz/h, for the isotope's tabulated quadrupole moment Q (Stone, IAEA, INDC(NDS)-0833, 2021). A site's number counts its element's sites in the structure's order.", "The gradients are those of the magnetic state, whose order, uneven filling of the orbitals or slight distortion can give a site a gradient or an asymmetry that the structure's symmetry forbids. Where it makes a site's atoms differ, the largest is given. An NQR line leaves out the hyperfine field of that order, which would split it.", "The remaining notes are on the crystal's structure and ground state.", "In our tests on oxides, the gap in r²SCAN with a U missed measured ones by 0.5 eV on average, and was about as often too wide as too narrow.", "r²SCAN+U can choose the wrong magnetic order, or give one to a crystal that really has none."], "caution": "The crystal's structure or ground state is in some doubt; see the notes after the results.", "structure": {"cell": {"a": 5.863, "c": 16.106}, "sites": [["Na", "9d", 0.5, 0, 0.5], ["Co", "3a", 0, 0, 0], ["Ga", "9e", 0.5, 0, 0], ["O", "6c", 0, 0, 0.2684], ["O", "18h", 0.1592, 0.8408, 0.0625]], "relaxed_in": "r²SCAN+U (U = 2.3 eV on Co)", "starting_structure": "a calculated one from the Alexandria database"}, "values": {"sites": {"Na": {"Vzz_1e21_V_per_m2": -1.43, "asymmetry": 0.22, "isotope": "23Na", "quadrupole_coupling_size_MHz": 3.61, "highest_NQR_line_MHz": 1.82}, "Co": {"Vzz_1e21_V_per_m2": 14.2, "asymmetry": 0.0, "isotope": "59Co", "quadrupole_coupling_size_MHz": 144, "highest_NQR_line_MHz": 30.9}, "Ga": {"Vzz_1e21_V_per_m2": 3.55, "asymmetry": 0.08, "Vzz_axis": "at 76° to its shortest bond (to O)", "isotope": "69Ga", "quadrupole_coupling_size_MHz": 14.7, "highest_NQR_line_MHz": 7.35}, "O1": {"Vzz_1e21_V_per_m2": -1.67, "asymmetry": 0.0, "isotope": "17O", "quadrupole_coupling_size_MHz": 1.03, "highest_NQR_line_MHz": 0.31}, "O2": {"Vzz_1e21_V_per_m2": 7.14, "asymmetry": 0.29, "isotope": "17O", "quadrupole_coupling_size_MHz": 4.42, "highest_NQR_line_MHz": 1.3}}}, "ground_state": {"method": "r²SCAN+U", "program": "dft", "energy_above_hull_meV_per_atom": 17, "magnetic_order": "ferromagnetic", "kind_of_order_is_decided_in_this_method": false}, "notes_on_the_results": {"notes": ["Among the atoms of Ga, Vzz lies along 3 different directions.", "By Löwdin's projections, Ga's p orbital along the axis of Vzz holds 0.43 electrons, and the two across it 0.45 each on average. These counts move charge from anions to cations, so they compare only between sites with like neighbours, and to about 0.03 electron. In our tests an imbalance of under 0.2 electron followed the gradient poorly.", "The remaining notes are on the crystal's structure and ground state.", "The magnetic order is undecided, since the lowest states are too close to rank with confidence.", "The gap depends on the order: in r²SCAN+U and on the same k-points, another state, with opposed spins and no net moment, has a gap that is 0.18 eV wider.", "The electrons with a U may settle in several states, and this is the lowest that a search found in this cell."]}, "run_times": {"this_property": ["r²SCAN+U single point with electric field gradients (15 atoms, 320 k-points, spin-polarised): 17 s on 16 vCPUs (Intel Xeon).", "r²SCAN+U single point (15 atoms, 320 k-points, spin-polarised): 29 s on 16 vCPUs (Intel Xeon).", "Together these used 12 vCPU-minutes."]}}